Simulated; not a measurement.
{"formula": "W5B21", "space_group": "P6_3/m", "property": "the elastic constants, and the bulk, shear and Young's moduli", "method": {"name": "small strains, starting from the crystal as relaxed in RPBE", "program": "our DFT code", "run_in": "RPBE", "as_run": ["Our DFT code strained the relaxed crystal, in RPBE."], "by_quantity": ["elastic constant C₁₁, elastic constant C₁₂, elastic constant C₁₃, elastic constant C₃₃, elastic constant C₄₄, elastic constant C₆₆: RPBE; in the model cell's axes, which needn't be the real crystal's"], "in_general": "The cell is strained slightly along each independent direction, its atoms are relaxed, and the elastic constants are read from the stresses, in the ground state's own method and magnetic order. The moduli are Hill's means for a dense polycrystal at 0 K. They say how a perfect crystal gives at first, and nothing of when it yields or breaks. Our DFT code, VASP or ABINIT gives the forces and stresses, and our own scripts fit the constants to them. Outside our DFT code they also relax the atoms, and they correct VASP's stress for its cutoff.", "caveats": ["The compound usually called WB₄ is really about WB₄.₂, with triangles of B in place of a third of the W on one site, at random. This is an ordered model of it. Stoichiometric WB₄, made under high pressure, is calculated apart."]}, "notes": ["Our DFT code strained the relaxed crystal, in RPBE."], "values": {"bulk_modulus_in_GPa": 274, "shear_modulus_in_GPa": 236, "Young's_modulus_in_GPa": 550}, "structure": {"cell": {"a": 9.043, "c": 6.392}, "sites": [["W", "2a", 0, 0, 0.25], ["W", "2c", "1/3", "2/3", 0.25], ["W", "6h", -0.0015, 0.3352, 0.25], ["B", "6h", 0.548, 0.3364, 0.25], ["B", "12i", 0.1106, 0.2225, 0.0018], ["B", "12i", 0.1109, 0.554, -0.0052], ["B", "12i", 0.2197, 0.4439, -0.0041]], "relaxed_in": "RPBE", "starting_structure": "a guess, made by ordering the partly filled sites of the structure that Lech et al. measured in 2015"}, "notes_on_the_results": {"notes": ["Elastic constants in GPa (atoms relaxed under strains of about 2%, x along a and y in the plane of a and b): C₁₁ = 594, C₁₂ = 105, C₁₃ = 138, C₃₃ = 514, C₄₄ = 251.", "A polycrystal, by Hill's mean: bulk modulus 274 GPa, shear modulus 236 GPa, Young's modulus 550 GPa, Poisson's ratio 0.17."]}, "run_times": {"this_calculation": ["Our DFT code, RPBE relaxation in a fixed cell for the elastic constants, 4 runs (52 atoms, 704 k-points): from 84 s (5 steps) to 34 min (7 steps) on 16 vCPUs (AMD EPYC), summing to 46 min."]}}